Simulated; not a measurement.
{"formula": "Sr2H3Cl", "space_group": "P-3m1", "property": "band gap", "method": {"name": "HSE06, without phonons or spin–orbit coupling, but for the values that name the coupling", "program": "dft", "known_error": "In our tests on 150 semiconductors to which it gave 1 to 4 eV, HSE06 missed the measured gap by 0.3 eV on average, and was up to about 1 eV too narrow in ionic ones."}, "structure": {"cell": {"a": 4.123, "c": 6.909}, "sites": [["Sr", "2d", "1/3", "2/3", 0.2011], ["H", "1a", 0, 0, 0], ["H", "2d", "1/3", "2/3", 0.8406], ["Cl", "1b", 0, 0, 0.5]], "relaxed_in": "r²SCAN", "starting_structure": "a calculated one, made by putting other elements into a structure from the Materials Project or the Crystallography Open Database and relaxing it with the learned potential PET-OMat"}, "values": {"band_gap_eV": 2.98, "gap_type": "indirect", "valence_top_at": "A", "conduction_bottom_at": "L", "least_direct_gap_eV": 3.03, "least_direct_gap_at": "A", "band_gap_with_spin_orbit_eV": 2.98}, "ground_state": {"method": "r²SCAN", "program": "dft", "energy_above_hull_meV_per_atom": 17, "band_gap_eV": 2.53, "magnetic_order": "none"}, "notes_on_the_results": {"notes": ["Spin–orbit coupling doesn't change the gap in r²SCAN on this structure, and so is taken not to change HSE06's."]}, "run_times": {"this_property": ["HSE06 single point (6 atoms, 144 k-points): 8 s on 16 vCPUs (Intel Xeon).", "r²SCAN+SOC single point with band energies (6 atoms, 144 k-points, with a search for the band edges over many further k-points): 3 s on 16 vCPUs (AMD EPYC).", "Together these used 2.9 vCPU-minutes.", "Of these, the runs added for a study of the band edges with spin–orbit coupling (methods run: r²SCAN+SOC) used 48 vCPU-seconds.", "A calculation may also rest on runs that weren't added for it."]}}